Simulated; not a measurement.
{"formula": "CaAu6Ga", "space_group": "P4/mmm", "property": "Bader charges", "method": {"name": "r²SCAN, with Bader's analysis of the density", "program": "our DFT code", "known_error": "In our tests on over 100 crystals, our DFT code's and VASP's mean charges of an element differed by 0.01 e in the median, and by about 0.3 e at most, in perchlorates, where our DFT code's match a calculation with all the electrons."}, "notes": ["Sites are numbered by element in the order of the structure's list, and are given only where an element's atoms differ by 0.05 e or more.", "A Bader charge is not an oxidation state: in a salt it's usually smaller, and in an alloy it also counts how the atoms share the space.", "Our own script averages the atoms' charges, and gives any maximum of the density on a bond between two like atoms of a non-metal or metalloid to those atoms.", "Electrons between the atoms, as in an electride, count as an atom's unless the density has a maximum there.", "The values leave out spin–orbit coupling."], "values": {"mean_charges_e": {"Ca": 1.49, "Au": -0.38, "Ga": 0.79}, "charges_of_unlike_sites_e": {"Au1": -0.6, "Au2": -0.27}, "mean_basin_volumes_Å3": {"Ca": 13.8, "Au": 22.6, "Ga": 12.5}}, "structure": {"cell": {"a": 3.967, "c": 10.293}, "sites": [["Ca", "1a", 0, 0, 0], ["Au", "2h", 0.5, 0.5, 0.1285], ["Au", "4i", 0, 0.5, 0.3278], ["Ga", "1b", 0, 0, 0.5]], "relaxed_in": "r²SCAN", "starting_structure": "a calculated one from the Alexandria database"}, "ground_state": {"method": "r²SCAN", "program": "our DFT code", "energy_above_hull_meV_per_atom": 61, "magnetic_order": "none"}, "run_times": {"this_property": ["Our DFT code, r²SCAN single point with Bader charges (8 atoms, 588 k-points): 28 s on 4 vCPUs (Intel Xeon)."]}}